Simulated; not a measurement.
{"formula": "Ho4Ni2InGe4", "space_group": "C2/m", "property": "plasma frequency and Fermi velocity", "method": {"name": "r²SCAN", "program": "Our DFT code and BoltzTraP2 26.3.1", "known_error": "In our tests on 28 metals, its plasma frequencies missed the measured ones by 13% in the median and were mostly too high, most of all in the magnets Fe and FeSn, at 1.7 and 2.6 times the measured."}, "notes": ["BoltzTraP2 interpolated the bands from 2130 irreducible k-points. The sums over the Fermi surface are at 300 K, without spin–orbit coupling. The plasma frequency is Drude's, unscreened. All electrons are taken to have one mean free path λ, which isn't calculated. Correlations that make electrons heavier are left out.", "The remaining notes are on the crystal's structure and ground state.", "Ho is calculated as trivalent, with its 4f electrons held in the core, so their moment and levels are left out. Its PAW file is pslibrary's, regenerated with an added f projector that was set by agreement with VASP."], "values": {"plasma_frequency_eV": 2.54, "rms_fermi_velocity_1e5_m_per_s": 4.11, "resistivity_times_mean_free_path_1e-16_ohm_m2": 33.1, "lowest_plasma_frequency_eV": 2.15, "highest_plasma_frequency_eV": 2.93, "resistivity_times_mean_free_path_along_best_axis_1e-16_ohm_m2": 26.0, "resistivity_times_mean_free_path_along_worst_axis_1e-16_ohm_m2": 42.8}, "structure": {"cell": {"a": 15.366, "b": 4.201, "c": 6.98, "beta": 108.72}, "sites": [["Ho", "4i", 0.3444, 0, 0.0618], ["Ho", "4i", 0.407, 0, 0.6074], ["Ni", "4i", 0.2158, 0, 0.6485], ["In", "2a", 0, 0, 0], ["Ge", "4i", 0.0646, 0, 0.6627], ["Ge", "4i", 0.2048, 0, 0.2749]], "relaxed_in": "r²SCAN", "starting_structure": "a measured one from the Crystallography Open Database"}, "ground_state": {"method": "r²SCAN", "program": "our DFT code", "energy_above_hull_meV_per_atom": 0, "magnetic_order_without_4f_moments": "none"}, "notes_on_the_results": {"notes": ["The plasma frequency is 2.93 eV along b, 2.47 at 14° from [101] and 2.15 at 22° from c, with a root mean square of 2.54. On their own k-mesh, these sums have 0.28 states per eV and atom at the Fermi level.", "The resistivity times λ is 26.0 × 10⁻¹⁶ Ω m² along b, 34.8 at 16° from the normal to the bc plane and 42.8 at 16° from c, with a harmonic mean of 33.1."]}, "run_times": {"this_property": ["Our DFT code, r²SCAN single point with band energies, 8 runs (11 atoms, 225 k-points): from 17 s (bands at 112 k-points) to 59 s (bands at 1,065 k-points) on 16 vCPUs (AMD EPYC), summing to 4.2 min.", "BoltzTraP2, band interpolation and Boltzmann transport, 4 runs (11 atoms, 5 bands): from 2 s (112 irreducible k-points) to 22 s (2,130 irreducible k-points) on 4 vCPUs (AMD EPYC), summing to 32 s.", "Together these used 69 vCPU-minutes."]}}